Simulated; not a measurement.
{"formula": "Al4CO4", "space_group": "Cmc2_1", "property": "point defect", "of": {"defect": "O on C's site"}, "method": {"name": "DD-RSH-CAM supercell at one k-point, with the atoms held where r²SCAN left them after a search in PBEsol, and corrected for its size", "program": "VASP 6.6.1, with our DFT code for the band gap and the permittivities, and pydefect 0.10.1 for the correction", "known_error": "This sort of defect wasn't checked systematically, but donors' levels deeper than 0.1 eV were 0.4 eV from measured ones on average, and anion vacancies' 0.2 eV."}, "notes": ["Charges from +2 to −2 were calculated, in a supercell of 72 atoms whose images lie 10.3 Å apart. There, at one mean-value k-point, away from Γ, VASP relaxed 18 defect structures with PBEsol, and then, with r²SCAN, the best at each charge that the defect held. A relaxation stops, often at its first step in the second functional, once it is predicted to gain under 4 meV more in the first or 8 meV in the second, and that gain is counted. One that runs out of steps may have up to 50 meV left. The size correction (after Kumagai and Oba) uses a static permittivity of 5.7 to 6.3 by axis.", "Only the nearest neighbours are listed, so longer bonds may be left out.", "In our tests on nine oxides of Zn, Cd or main-group metals, DD-RSH-CAM's gap was always wider than the measured one, by 0.7 eV on average. So this gap may be too wide, and levels may lie nearer one edge or both than is given.", "The remaining notes are on the crystal's structure and ground state.", "The gap in r²SCAN is typically 20 to 30% too narrow, by our tests."], "structure": {"cell": {"a": 5.738, "b": 8.539, "c": 9.095}, "sites": [["Al", "4a", 0, 0.0619, 0], ["Al", "4a", 0, 0.3986, 0.0804], ["Al", "8b", 0.2288, 0.3359, 0.7904], ["C", "4a", 0, 0.1952, 0.1747], ["O", "4a", 0, 0.1952, 0.8448], ["O", "4a", 0, 0.4418, 0.7008], ["O", "8b", 0.2449, 0.0652, 0.4661]], "relaxed_in": "r²SCAN", "starting_structure": "a measured one from the Crystallography Open Database"}, "values": {"host_band_gap_eV": 6.71, "stable_charges": [2, 0, -1], "further_charges_may_be_stable": true, "transition_levels": [{"charges": "+2/0", "above_valence_band_eV": 3.99, "below_conduction_band_eV": 2.73}, {"charges": "0/-1", "above_valence_band_eV": 6.03, "below_conduction_band_eV": 0.69}]}, "ground_state": {"method": "r²SCAN", "program": "our DFT code", "energy_above_hull_meV_per_atom": 0, "magnetic_order": "none"}, "notes_on_the_results": {"notes": ["VASP then ran DD-RSH-CAM on five of the defect's structures and on the perfect cell, with the atoms held. Those are the states that were stable in r²SCAN or might become so, and the hybrid hasn't tested any other charge. The valence-band top is the perfect cell's highest level, moved by r²SCAN's step from its k-point to the true top, and the gap of 6.7 eV is DD-RSH-CAM's by our DFT code. DD-RSH-CAM's share of exact exchange falls from 100% at short range to 32% at long range, which is the inverse of the crystal's electronic permittivity, and is half way between at 0.4 Å.", "As the Fermi level rises through the gap, the defect's charge goes from +2 to 0, then −1. (+2/0) lies 3.99 eV above the valence-band top and 2.73 eV below the conduction-band bottom. It takes more than one electron at once, but there the charge +1 lies 0.05 eV higher, so near that a negative U isn't shown. (0/−1) lies 6.03 eV above the valence-band top and 0.69 eV below the conduction-band bottom.", "Counting from the valence-band top, the study from r²SCAN's energies, in HSE06's gap of 5.2 eV, has (+2/+1) at 2.99 eV; (+1/0) at 3.03 eV; (0/−1) at 4.96 eV. That puts (+2/+1) 2.19 eV, (+1/0) 2.16 eV and (0/−1) 0.23 eV below HSE06's conduction-band bottom.", "At a charge of +2, it has 4 Al at 1.91 to 2.11 Å, where C had 4 Al at 1.90 to 1.96 Å. At a charge of 0, it has 3 Al at 1.77 to 1.88 Å, where C had 4 Al at 1.90 to 1.96 Å, and lies 1.1 Å off the site. At a charge of −1, with one unpaired electron and 49% of the atoms' spin on two Al, it has 3 Al at 1.75 to 1.91 Å, where C had 4 Al at 1.90 to 1.96 Å, and lies 1.1 Å off the site."]}, "run_times": {"this_property": ["Our DFT code, r²SCAN DFPT permittivity and Born charges with their ground state (18 atoms, 48 k-points, further k-points of its own for the field's response): 12 s on 16 vCPUs (AMD EPYC).", "Our DFT code, RPA@r²SCAN dielectric matrix at one q-point with its ground state (18 atoms, 3 k-points, 929 empty bands, 150 eV screening cutoff): 20 s on 16 vCPUs (AMD EPYC).", "Our DFT code, DD-RSH-CAM single point (18 atoms, 32 k-points): 37 s on 16 vCPUs (AMD EPYC).", "Our DFT code, DD-RSH-CAM's screened stand-in single point with band energies (18 atoms, 32 k-points, bands at 2 k-points): 44 s on 16 vCPUs (AMD EPYC).", "Our DFT code, r²SCAN single point (18 atoms, 48 k-points): 21 s on 4 vCPUs (Intel Xeon).", "Our DFT code, HSE06 single point with band energies (18 atoms, 32 k-points, bands at 2 k-points): 55 s on 16 vCPUs (Intel Xeon).", "Our DFT code, r²SCAN single point with band energies (18 atoms, 108 k-points, bands at 4 k-points): 9 s on 4 vCPUs (AMD EPYC).", "Our DFT code, r²SCAN DFPT Γ-point phonons, permittivity and Born charges with their ground state (18 atoms, 48 k-points, further k-points of its own for the field's response): 18 s on 16 vCPUs (AMD EPYC).", "pydefect, finite-size charge corrections, 21 runs: 2 to 3 s each on 4 vCPUs (AMD EPYC), summing to 53 s.", "Its runs, timed or not, include those on the perfect crystal, and the semilocal search for the defect's structures."]}}